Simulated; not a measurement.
{"formula": "Ti2Pt2Cu2ZnAl", "space_group": "P-4m2", "property": "Bader charges", "method": {"name": "r²SCAN, with Bader's analysis of the density", "program": "our DFT code", "known_error": "In our tests on over 100 crystals, our DFT code's and VASP's mean charges of an element differed by 0.01 e in the median, and by about 0.3 e at most, in perchlorates, where our DFT code's match a calculation with all the electrons."}, "notes": ["A Bader charge is not an oxidation state: in a salt it's usually smaller, and in an alloy it also counts how the atoms share the space.", "Our own script averages the atoms' charges, and gives any maximum of the density on a bond between two like atoms of a non-metal or metalloid to those atoms.", "Electrons between the atoms, as in an electride, count as an atom's unless the density has a maximum there.", "The values leave out spin–orbit coupling."], "structure": {"cell": {"a": 4.32, "c": 6.082}, "sites": [["Ti", "1a", 0, 0, 0], ["Ti", "1c", 0.5, 0.5, 0.5], ["Pt", "2g", 0, 0.5, 0.2585], ["Cu", "2g", 0, 0.5, 0.757], ["Zn", "1b", 0.5, 0.5, 0], ["Al", "1d", 0, 0, 0.5]], "relaxed_in": "r²SCAN", "starting_structure": "a calculated one from the Open Quantum Materials Database"}, "values": {"mean_charges_e": {"Ti": 1.51, "Pt": -2.18, "Cu": -0.37, "Zn": 0.26, "Al": 1.82}, "mean_basin_volumes_Å3": {"Ti": 9.5, "Pt": 24.2, "Cu": 13.8, "Zn": 12.1, "Al": 6.5}}, "ground_state": {"method": "r²SCAN", "program": "our DFT code", "energy_above_hull_meV_per_atom": 14, "magnetic_order": "none"}, "run_times": {"this_property": ["Our DFT code, r²SCAN single point with Bader charges (8 atoms, 768 k-points): 42 s on 4 vCPUs (AMD EPYC)."]}}